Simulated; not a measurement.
{"series": "Guests put into the same voids of amorphous Cu₅₀Zr₅₀, in which only the guest changes", "guest": "Ti", "host": "amorphous Cu₅₀Zr₅₀", "what": "One extra Ti atom, put in turn into each cell's roomiest void and the roomiest that lies 4.5 Å or more from that, and the lowest way that was found out of the place in which it comes to rest. That can be the site of a host atom, which it has pushed away. These are single hops, often uphill or with neighbours moving too, and not a path across the film.", "method": "Plane-wave PAW DFT in our DFT code, in neutral cells at the host's own lattice, with a Gaussian smearing of 0.1 eV and no vibrational terms. r²SCAN relaxed the atoms to about 0.025 eV/Å, and ran climbing-image elastic bands to 0.06, at the one k-point (¼, ¼, ¼) and without the program's default test that a top has only one unstable direction. Its energies are single points with a search for lower electronic states, on a shifted 2×2×2 mesh, with a smooth cutoff centred on 510 eV, and are extrapolated to no smearing. PBEsol and RPBE have the same structures, scaled to the host's volume in that functional, with no relaxation or search of their own, so a very low barrier can come out negative. They start from r²SCAN's state, or for a foreign guest from V to Ni afresh, with a moment on it.", "search": "The learned potential PET-MAD-S 1.6 let the guest fall, up to six times, to any lower state that it found within 2 Å or behind a barrier under 0.3 eV. It then pulled it in up to 16 directions until it rested in a well 2 Å or more away, and relaxed up to six of those paths. r²SCAN ran up to four of the lowest. From r²SCAN's start, another learned potential then made bands to up to 32 points around the guest, and r²SCAN ran up to three of the lowest. Where r²SCAN met a lower start, both searches proposed again from there, for up to six rounds in all. r²SCAN's lowest band from the last start that moves the guest 1.8 Å or more is given, with any that ends in a well preferred.", "definitions": "The solution energy is the cell's with the guest, less the host's and that of an atom of the guest's element. Where the host relaxed to a lower state once the guest was taken out, that state is the reference (host_settled_by_eV). The barrier is the path's top over its start, and the top over the element is the sum of those two. Any settling of the glass along the path counts in its top and end. An element's reference is its crystal, relaxed in each functional: hexagonal close-packed Ti. A rate is (kT/h) exp(−barrier/kT), with that prefactor assumed, for a guest that is already at the start. It ignores the hop back, and so is no rate of diffusion. Neighbours lie within 0.45 Å of the sum of the two covalent radii. Charges and volumes are Bader's, and are null where the program warned of unstable basins at or beside the guest, and for Be, whose charges proved erratic. Moments are Hirshfeld's, and in a host that is otherwise no magnet a small one on the cell alone may be an artefact. atoms_near lists those within 3.6 Å of the guest, by their x, y and z from it in Å. band is at the one k-point, and gives each image's distance of the guest from its start in Å, and its energy in eV. Of the other bands, an unfinished one was usually stopped as too high, so its top is no saddle, and one to no well ends under 0.05 eV below its top. band's_warnings are the program's own codes. estimated_change_at_a_relaxed_volume_eV comes from the pressures and the bulk modulus, and isn't included in any value.", "lab_check": "This missed its check. In 16 scored cases in glasses of metals alone, the main method's mean barrier was on average 48% from the measured activation energy of diffusion (Hahn et al., 1987; Dörner and Mehrer, 1991; Sharma et al., 1994; Faupel et al., 2003; Rigoni et al., 2024), and too low in all, where our mark was 20%. So these single hops' barriers and rates shouldn't be taken for those of long-range diffusion. Changes between guests in one glass were off by a mean of 0.18 eV, or 65% of their measured size, and 8 of the 8 over 0.3 eV had the right sign. Ag's mean barrier in CuZr was 32% over a doubtful measurement that we had set aside beforehand. No solution energy was checked.", "known_errors": "Sites differ, so in nitrides and carbides a case's mean solution energy has a standard error of about 0.24 eV (34% of its typical size), and its mean barrier one of 0.23 eV (18%). In other hosts those are 0.16 eV (26%) and 0.18 eV (16%). A missed path leaves a barrier too high, and a missed site leaves a solution energy too high and usually its barrier too low. A settling of the glass that no run exposed counts as binding, and leaves a solution energy too low. The later rounds of the search lowered the first round's top by over 0.1 eV in 161 of 791 voids. In 5% of hops the motion across the top is chiefly the host's, so the barrier of the guest's own step may differ. In 15 cases, a search twice as hard from another seed moved 90 solution energies by a mean of 0.24 eV (31% of their mean size): 22 down and 14 up by over 0.1 eV, and at worst by 2.0. It moved 88 barriers by a mean of 0.29 eV (22% of their mean size): 22 down and 24 up by over 0.1 eV, and at worst by 2.5. It moved those 15 cases' mean barriers by a mean of 0.16 eV (12% of their mean size). Going from the one k-point to the mesh moved 1309 barriers of voids and vacancies by a mean of 0.05 eV (5% of their mean size), and a 3×3×3 mesh then moved 16 voids' barriers by a mean of 0.02 eV (1% of their mean size). VASP's r²SCAN, on the same structures, differed from 23 barriers by a mean of 0.005 eV (0.5% of their mean size). The test of a top's order left 13 voids' barriers unchanged, 12 of them in metallic glasses. Three more, in trial cells of nitrides, gave no comparison, as the repeat found a lower start. No larger cell was tried.", "the_host": {"cells": "3 periodic cells with no surface, chosen from four or five for a low energy and no strong Bragg peak, though so small a cell can be partly ordered or demixed. Learned potentials quenched them from the melt (NEP89, under 1 GPa, at about 1 and 6 K/ps). The learned PET-MAD-S 1.6 annealed each briefly and kept whichever of 530 or more local disturbances, swaps of unlike atoms among them, lowered it, and r²SCAN relaxed it to about zero stress. Such a glass can still settle further, and a deposited film can be more porous, less pure or crystalline.", "atoms_in_a_cell": {"Cu": 50, "Zr": 50}, "in_r²SCAN_without_spin": {"density_g_cm3": 7.39, "one_cell's_rough_bulk_modulus_GPa": 120, "states_at_the_Fermi_level_per_eV_and_atom": 0.82}}, "over_the_voids": {"solution_energy_eV": {"count": 6, "mean": {"RPBE": 0.56}, "r²SCAN's_range": [1.17], "r²SCAN's_standard_error": 0.21, "methods'_agreement_beyond_0.05_eV": {"on_each_member's_sign": {"agree": 6, "disagree": 0}, "on_each_pair's_order": {"agree": 13, "disagree": 0, "too_close_to_tell": 2}}}, "barrier_eV": {"count": 6, "mean": {"r²SCAN": 0.7, "PBEsol": 0.7, "RPBE": 0.64}, "r²SCAN's_range": [0.3, 1.37], "r²SCAN's_standard_error": 0.16, "methods'_agreement_beyond_0.05_eV": {"on_each_member's_sign": {"agree": 6, "disagree": 0}, "on_each_pair's_order": {"agree": 13, "disagree": 0, "too_close_to_tell": 2}}}, "top_over_the_element_eV": {"count": 6, "mean": {"PBEsol": 1.26, "RPBE": 1.2}, "r²SCAN's_range": [1.47], "r²SCAN's_standard_error": 0.08, "methods'_agreement_beyond_0.05_eV": {"on_each_member's_sign": {"agree": 6, "disagree": 0}, "on_each_pair's_order": {"agree": 10, "disagree": 3, "too_close_to_tell": 2}}}}, "voids": [{"cell": 1, "solution_energy_eV": {"r²SCAN": 1.17, "PBEsol": 1.01, "RPBE": 1.0}, "barrier_eV": {"r²SCAN": 0.3, "PBEsol": 0.25, "RPBE": 0.35}, "top_over_the_element_eV": {"r²SCAN": 1.47, "PBEsol": 1.26, "RPBE": 1.34}, "end_over_start_eV": {"r²SCAN": -0.81, "PBEsol": -0.67, "RPBE": -0.68}, "log10_of_the_hop's_rate_per_s": {"100 °C": {"r²SCAN": 8.8, "PBEsol": 9.5, "RPBE": 8.2, "spread": 1.3}, "400 °C": {"r²SCAN": 10.9, "PBEsol": 11.3, "RPBE": 10.5, "spread": 0.8}}, "in_r²SCAN": {"start's_distance_from_the_void_Å": 0.1, "at_the_start": {"neighbours": {"Cu": {"count": 1, "shortest_Å": 2.96, "mean_Å": 2.96}, "Zr": {"count": 8, "shortest_Å": 2.62, "mean_Å": 2.82}}, "charge_e": -0.62, "volume_Å³": 19.4, "moment_μB": 0.0, "cell's_moment_μB": 0.7, "atoms_near": "Zr -1.34 2.04 -0.97; Zr 2.49 -0.67 0.54; Zr -0.05 0.51 2.62; Zr 0.45 -1.93 -1.81; Zr -2.74 -0.68 0.11; Cu -1.17 0.02 -2.72; Zr 1.72 0.88 -2.25; Zr 1.65 2.41 0.88; Zr -0.47 -2.54 1.65"}, "host_atoms_displaced_over_1_Å_at_the_start": {}, "rise_in_the_cell's_pressure_on_insertion_GPa": 1.34, "estimated_change_at_a_relaxed_volume_eV": {"solution_energy": -0.08, "barrier": 0.02}, "at_the_top": {"neighbours": {"Cu": {"count": 2, "shortest_Å": 2.67, "mean_Å": 2.77}, "Zr": {"count": 9, "shortest_Å": 2.48, "mean_Å": 3.09}}, "charge_e": 0.08, "volume_Å³": 17.6, "moment_μB": 0.6, "cell's_moment_μB": 0.8, "moment's_size_in_each_method_μB": {"r²SCAN": 0.6, "PBEsol": 0.0, "RPBE": 0.0}, "atoms_near": "Zr -1.93 -0.91 1.27; Zr 0.85 2.45 -0.54; Cu 0.56 0.62 -2.54; Zr 1.99 -1.39 -1.39; Cu -1.79 0.81 -2.10; Zr 1.04 -2.08 2.09; Zr 1.66 0.85 2.57; Zr -1.33 -1.84 -2.32; Zr -0.16 -3.32 -0.16; Zr -0.86 2.45 2.20; Zr -2.98 1.96 0.12"}, "moving_most_across_the_top": "the guest", "at_the_end": {"neighbours": {"Cu": {"count": 3, "shortest_Å": 2.47, "mean_Å": 2.68}, "Zr": {"count": 8, "shortest_Å": 2.64, "mean_Å": 2.99}}, "charge_e": 0.02, "volume_Å³": 16.8, "moment_μB": 0.6, "cell's_moment_μB": 1.2, "moment's_size_in_each_method_μB": {"r²SCAN": 0.6, "PBEsol": 0.0, "RPBE": 0.0}}, "jump_Å": 3.1, "neighbours_left_behind": 5, "other_atoms_that_moved_over_1_Å": ["Zr 1.6", "Zr 1.2", "Cu 1.1"], "band": [[0.0, 0.0], [0.5, 0.24], [1.1, 0.27], [1.8, 0.39], [2.3, 0.35], [2.7, 0.34], [3.2, 0.22], [3.3, -0.16], [3.2, -0.28], [3.2, -0.45], [3.1, -0.61]], "other_bands'_tops_eV": ["0.39", "0.39", "0.46", "0.46", "0.69", "1.00 (unfinished)"], "moved_with_spin": false, "rise_in_the_cell's_pressure_from_start_to_top_GPa": -0.17}}, {"cell": 1, "took_the_site_of_a_host_atom": "Zr", "solution_energy_eV": {"PBEsol": -0.25, "RPBE": -0.22}, "barrier_eV": {"r²SCAN": 1.37, "PBEsol": 1.35, "RPBE": 1.2}, "top_over_the_element_eV": {"PBEsol": 1.1, "RPBE": 0.98}, "end_over_start_eV": {"r²SCAN": 1.2, "PBEsol": 1.3, "RPBE": 1.03}, "log10_of_the_hop's_rate_per_s": {"100 °C": {"r²SCAN": -5.7, "PBEsol": -5.4, "RPBE": -3.3, "spread": 2.4}, "400 °C": {"r²SCAN": 2.9, "PBEsol": 3.0, "RPBE": 4.1, "spread": 1.2}}, "in_r²SCAN": {"start's_distance_from_the_void_Å": 2.0, "at_the_start": {"neighbours": {"Cu": {"count": 6, "shortest_Å": 2.52, "mean_Å": 2.77}, "Zr": {"count": 8, "shortest_Å": 2.81, "mean_Å": 3.22}}, "charge_e": 0.92, "volume_Å³": 13.4, "moment_μB": 0.9, "cell's_moment_μB": 1.5, "moment's_size_in_each_method_μB": {"r²SCAN": 0.9, "PBEsol": 0.0, "RPBE": 0.4}, "atoms_near": "Cu -0.96 -1.74 -1.56; Cu 1.90 -1.26 1.44; Cu -1.31 2.09 -1.14; Cu -2.46 -1.15 0.66; Zr -0.80 -0.07 2.69; Cu 1.33 2.05 -1.66; Cu -2.30 1.51 1.09; Zr -0.26 -2.81 0.94; Zr 3.04 0.64 -0.17; Zr 0.17 3.04 0.74; Zr -0.29 0.47 -3.11; Zr 2.17 -2.17 -1.36"}, "host_atoms_displaced_over_1_Å_at_the_start": {"Cu": 1, "Zr": 1}, "rise_in_the_cell's_pressure_on_insertion_GPa": 1.31, "estimated_change_at_a_relaxed_volume_eV": {"solution_energy": -0.08, "barrier": -0.06}, "at_the_top": {"neighbours": {"Cu": {"count": 4, "shortest_Å": 2.42, "mean_Å": 2.56}, "Zr": {"count": 7, "shortest_Å": 2.65, "mean_Å": 3.19}}, "charge_e": 0.74, "volume_Å³": 14.2, "moment_μB": 0.0, "atoms_near": "Cu 0.63 -1.51 -1.78; Cu 0.17 2.28 -1.16; Cu -0.81 2.06 1.38; Zr 0.98 0.29 2.44; Cu -0.88 -1.85 1.70; Zr -2.04 0.33 -1.92; Zr 1.39 -2.55 0.71; Zr -2.95 0.33 1.46; Zr -1.74 -2.69 -0.94; Zr 1.05 0.78 -3.17"}, "moving_most_across_the_top": "the guest", "at_the_end": {"neighbours": {"Cu": {"count": 6, "shortest_Å": 2.47, "mean_Å": 2.73}, "Zr": {"count": 6, "shortest_Å": 2.77, "mean_Å": 3.04}}, "charge_e": 0.79, "volume_Å³": 13.4, "moment_μB": 0.0, "cell's_moment_μB": 0.9}, "jump_Å": 2.18, "neighbours_left_behind": 7, "other_atoms_that_moved_over_1_Å": ["Cu 1.7", "Zr 1.0"], "band": [[0.0, 0.0], [0.1, 0.08], [0.2, 0.4], [0.3, 0.78], [0.6, 1.11], [1.1, 1.33], [1.5, 1.34], [1.8, 1.32], [2.0, 1.27], [2.1, 1.21], [2.2, 1.17]], "other_bands'_tops_eV": ["1.34", "1.98", "1.54 (unfinished)", "2.08 (unfinished)", "2.11 (unfinished)", "2.17 (unfinished)"], "moved_with_spin": false, "rise_in_the_cell's_pressure_from_start_to_top_GPa": 0.43}}, {"cell": 2, "solution_energy_eV": {"r²SCAN": 0.78, "PBEsol": 0.69, "RPBE": 0.78}, "barrier_eV": {"r²SCAN": 0.33, "PBEsol": 0.2, "RPBE": 0.14}, "top_over_the_element_eV": {"r²SCAN": 1.11, "PBEsol": 0.9, "RPBE": 0.92}, "end_over_start_eV": {"r²SCAN": -0.08, "PBEsol": -0.13, "RPBE": -0.18}, "log10_of_the_hop's_rate_per_s": {"100 °C": {"r²SCAN": 8.5, "PBEsol": 10.1, "RPBE": 11.0, "spread": 2.5}, "400 °C": {"r²SCAN": 10.7, "PBEsol": 11.6, "RPBE": 12.1, "spread": 1.4}}, "in_r²SCAN": {"start's_distance_from_the_void_Å": 0.8, "at_the_start": {"neighbours": {"Cu": {"count": 3, "shortest_Å": 2.43, "mean_Å": 2.57}, "Zr": {"count": 8, "shortest_Å": 2.52, "mean_Å": 3.05}}, "charge_e": null, "moment_μB": 0.2, "cell's_moment_μB": 1.4, "moment's_size_in_each_method_μB": {"r²SCAN": 0.3, "PBEsol": 0.0, "RPBE": 0.0}}, "host_atoms_displaced_over_1_Å_at_the_start": {}, "rise_in_the_cell's_pressure_on_insertion_GPa": 1.05, "estimated_change_at_a_relaxed_volume_eV": {"solution_energy": -0.05, "barrier": 0.0}, "at_the_top": {"neighbours": {"Cu": {"count": 4, "shortest_Å": 2.44, "mean_Å": 2.58}, "Zr": {"count": 7, "shortest_Å": 2.71, "mean_Å": 3.09}}, "charge_e": 0.5, "volume_Å³": 14.6, "moment_μB": 0.8, "cell's_moment_μB": 3.3, "moment's_size_in_each_method_μB": {"r²SCAN": 0.8, "PBEsol": 0.0, "RPBE": 0.4}, "atoms_near": "Cu -0.73 -0.36 -2.30; Cu 0.78 -0.90 2.17; Cu 0.61 -2.54 -0.01; Zr 2.64 -0.54 -0.20; Zr -2.69 -0.62 -0.41; Cu -1.72 -0.50 2.16; Zr -0.10 1.70 2.32; Zr 1.30 1.67 -2.02; Zr -1.48 2.48 -0.88; Cu -2.78 1.62 1.23"}, "moving_most_across_the_top": "Cu, 2.6 Å from the guest", "at_the_end": {"neighbours": {"Cu": {"count": 7, "shortest_Å": 2.42, "mean_Å": 2.68}, "Zr": {"count": 8, "shortest_Å": 2.79, "mean_Å": 3.45}}, "charge_e": 1.11, "volume_Å³": 12.7, "moment_μB": 0.6, "cell's_moment_μB": 2.6, "moment's_size_in_each_method_μB": {"r²SCAN": 0.6, "PBEsol": 0.0, "RPBE": 0.0}}, "jump_Å": 2.37, "neighbours_left_behind": 4, "other_atoms_that_moved_over_1_Å": ["Zr 1.9", "Cu 1.8", "Cu 1.5", "Zr 1.0"], "band": [[0.0, 0.0], [0.2, 0.12], [0.4, 0.3], [0.5, 0.45], [0.7], [0.9, 0.51], [1.5, 0.49], [1.8, 0.5], [2.2, 0.42], [2.3, 0.22], [2.4, 0.1]], "other_bands'_tops_eV": ["0.71", "0.76", "1.21 (unfinished)", "1.30 (unfinished)", "1.30 (unfinished)"], "moved_with_spin": false, "rise_in_the_cell's_pressure_from_start_to_top_GPa": 0.0}}, {"cell": 2, "took_the_site_of_a_host_atom": "Cu", "solution_energy_eV": {"r²SCAN": 0.7, "PBEsol": 0.72, "RPBE": 0.66}, "barrier_eV": {"r²SCAN": 0.58, "RPBE": 0.59}, "top_over_the_element_eV": {"r²SCAN": 1.28, "PBEsol": 1.27}, "end_over_start_eV": {"r²SCAN": 0.01, "PBEsol": -0.1, "RPBE": -0.02}, "log10_of_the_hop's_rate_per_s": {"100 °C": {"r²SCAN": 5.0, "PBEsol": 5.5, "RPBE": 4.9, "spread": 0.6}, "400 °C": {"r²SCAN": 8.8, "PBEsol": 9.1, "RPBE": 8.7, "spread": 0.4}}, "in_r²SCAN": {"start's_distance_from_the_void_Å": 2.5, "at_the_start": {"neighbours": {"Cu": {"count": 4, "shortest_Å": 2.48, "mean_Å": 2.85}, "Zr": {"count": 9, "shortest_Å": 2.81, "mean_Å": 3.12}}, "charge_e": null, "moment_μB": 0.5, "cell's_moment_μB": 2.3, "moment's_size_in_each_method_μB": {"r²SCAN": 0.5, "PBEsol": 0.0, "RPBE": 0.0}, "atoms_near": "Cu 1.37 -1.27 1.63; Cu -1.19 0.98 -1.96; Zr 2.52 1.16 0.48; Zr -2.89 0.43 -0.11; Zr -1.53 -1.70 1.98; Zr 0.02 -1.40 -2.72; Zr -0.98 2.96 0.19; Zr 2.43 -1.82 -0.85; Cu 1.98 0.49 -2.43; Zr -1.43 1.24 2.55; Zr -0.28 -3.16 -0.27; Cu 1.20 0.86 2.92; Cu -2.52 -2.01 -0.98"}, "host_atoms_displaced_over_1_Å_at_the_start": {"Cu": 1}, "rise_in_the_cell's_pressure_on_insertion_GPa": 1.34, "estimated_change_at_a_relaxed_volume_eV": {"solution_energy": -0.08, "barrier": 0.0}, "at_the_top": {"neighbours": {"Cu": {"count": 4, "shortest_Å": 2.37, "mean_Å": 2.54}, "Zr": {"count": 7, "shortest_Å": 2.58, "mean_Å": 3.03}}, "charge_e": null, "moment_μB": 0.0, "atoms_near": "Cu -0.71 -1.78 -1.40; Cu 1.14 -2.05 1.03; Zr 2.57 0.27 -0.08; Cu 0.60 2.26 1.10; Cu 1.01 0.04 2.45; Zr -1.68 0.62 2.15; Zr -0.04 1.27 -2.52; Zr -2.81 -0.15 -0.73; Zr -1.58 -2.41 1.33; Zr -1.63 2.79 -0.28; Cu 1.88 -0.48 -3.03"}, "moving_most_across_the_top": "Cu, 2.4 Å from the guest", "at_the_end": {"neighbours": {"Cu": {"count": 4, "shortest_Å": 2.45, "mean_Å": 2.78}, "Zr": {"count": 9, "shortest_Å": 2.61, "mean_Å": 3.14}}, "charge_e": null, "moment_μB": 0.5, "cell's_moment_μB": 2.2, "moment's_size_in_each_method_μB": {"r²SCAN": 0.5, "PBEsol": 0.0, "RPBE": 0.0}}, "jump_Å": 2.92, "neighbours_left_behind": 7, "other_atoms_that_moved_over_1_Å": ["Cu 2.7", "Zr 2.5", "Cu 2.4"], "band": [[0.0, 0.0], [0.1], [0.5, 0.4], [1.0, 0.6], [1.5, 0.53], [2.2, 0.47], [2.9, 0.05]], "other_bands'_tops_eV": ["0.85", "0.86", "0.86 (unfinished)", "1.21 (unfinished)", "2.22 (unfinished)"], "moved_with_spin": false, "rise_in_the_cell's_pressure_from_start_to_top_GPa": 0.0}}, {"cell": 3, "solution_energy_eV": {"r²SCAN": 0.43, "PBEsol": 0.51, "RPBE": 0.56}, "barrier_eV": {"r²SCAN": 0.73, "PBEsol": 0.83, "RPBE": 0.63}, "top_over_the_element_eV": {"r²SCAN": 1.16, "PBEsol": 1.35, "RPBE": 1.19}, "end_over_start_eV": {"r²SCAN": 0.52, "PBEsol": 0.58, "RPBE": 0.47}, "log10_of_the_hop's_rate_per_s": {"100 °C": {"r²SCAN": 3.0, "PBEsol": 1.6, "RPBE": 4.4, "spread": 2.8}, "400 °C": {"r²SCAN": 7.7, "PBEsol": 6.9, "RPBE": 8.4, "spread": 1.5}}, "in_r²SCAN": {"start's_distance_from_the_void_Å": 1.4, "at_the_start": {"neighbours": {"Cu": {"count": 6, "shortest_Å": 2.45, "mean_Å": 2.87}, "Zr": {"count": 6, "shortest_Å": 2.64, "mean_Å": 2.89}}, "charge_e": 0.54, "volume_Å³": 14.0, "moment_μB": 0.6, "cell's_moment_μB": 2.1, "moment's_size_in_each_method_μB": {"r²SCAN": 0.6, "PBEsol": 0.0, "RPBE": 0.0}, "atoms_near": "Cu -1.45 -0.39 1.94; Zr 1.52 1.96 -0.90; Cu 1.14 -0.94 2.22; Cu -1.05 1.74 -1.88; Zr 1.82 -2.06 -0.35; Cu -0.58 -2.55 1.24; Zr 0.89 1.82 2.11; Zr -1.35 -2.32 -1.16; Zr 0.44 -0.53 -2.88; Zr -2.87 1.17 0.16; Cu -0.76 3.07 0.22; Cu -2.38 -0.22 -2.23"}, "host_atoms_displaced_over_1_Å_at_the_start": {"Cu": 1}, "rise_in_the_cell's_pressure_on_insertion_GPa": 1.35, "estimated_change_at_a_relaxed_volume_eV": {"solution_energy": -0.08, "barrier": -0.04}, "at_the_top": {"neighbours": {"Cu": {"count": 5, "shortest_Å": 2.4, "mean_Å": 2.57}, "Zr": {"count": 7, "shortest_Å": 2.85, "mean_Å": 3.12}}, "charge_e": 0.75, "volume_Å³": 13.5, "moment_μB": 0.3, "cell's_moment_μB": 0.5, "moment's_size_in_each_method_μB": {"r²SCAN": 0.3, "PBEsol": 0.0, "RPBE": 0.0}, "atoms_near": "Cu 0.46 1.41 1.89; Cu -0.94 0.44 -2.18; Cu 0.61 -1.38 1.98; Cu -1.70 -0.16 2.00; Zr 0.76 -2.11 -1.76; Cu -0.13 2.62 -1.26; Zr 1.86 0.50 -2.39; Zr 2.96 -0.70 0.41; Zr -3.05 -0.26 -0.37; Zr -1.76 2.38 0.93; Zr -1.47 -2.84 0.68; Zr 2.39 2.36 -0.16"}, "moving_most_across_the_top": "Cu, 2.5 Å from the guest", "at_the_end": {"neighbours": {"Cu": {"count": 4, "shortest_Å": 2.51, "mean_Å": 2.61}, "Zr": {"count": 8, "shortest_Å": 2.84, "mean_Å": 3.13}}, "charge_e": null, "moment_μB": 0.4, "cell's_moment_μB": 1.0, "moment's_size_in_each_method_μB": {"r²SCAN": 0.4, "PBEsol": 0.0, "RPBE": 0.0}}, "jump_Å": 2.48, "neighbours_left_behind": 5, "other_atoms_that_moved_over_1_Å": ["Cu 3.2", "Zr 2.6", "Zr 1.5", "Cu 1.5"], "band": [[0.0, 0.0], [0.4, 0.21], [1.0, 0.66], [1.2, 0.67], [1.3, 0.62], [1.6, 0.65], [1.8, 0.69], [2.0, 0.66], [2.2, 0.64], [2.4, 0.54], [2.5, 0.51]], "other_bands'_tops_eV": ["0.88", "1.05 (unfinished)", "1.36 (unfinished)", "1.39 (unfinished)", "1.81 (unfinished)"], "moved_with_spin": false, "rise_in_the_cell's_pressure_from_start_to_top_GPa": 0.27}}, {"cell": 3, "solution_energy_eV": {"r²SCAN": 0.58, "PBEsol": 0.63, "RPBE": 0.58}, "barrier_eV": {"r²SCAN": 0.88, "PBEsol": 1.04, "RPBE": 0.95}, "top_over_the_element_eV": {"r²SCAN": 1.46, "PBEsol": 1.67, "RPBE": 1.53}, "end_over_start_eV": {"r²SCAN": -0.05, "PBEsol": 0.06, "RPBE": 0.06}, "log10_of_the_hop's_rate_per_s": {"100 °C": {"r²SCAN": 0.9, "PBEsol": -1.1, "RPBE": 0.0, "spread": 2.0}, "400 °C": {"r²SCAN": 6.5, "PBEsol": 5.4, "RPBE": 6.0, "spread": 1.1}}, "in_r²SCAN": {"start's_distance_from_the_void_Å": 1.2, "at_the_start": {"neighbours": {"Cu": {"count": 4, "shortest_Å": 2.63, "mean_Å": 2.93}, "Zr": {"count": 8, "shortest_Å": 2.7, "mean_Å": 3.01}}, "charge_e": null, "moment_μB": 0.5, "cell's_moment_μB": 1.7, "moment's_size_in_each_method_μB": {"r²SCAN": 0.5, "PBEsol": 0.0, "RPBE": 0.0}, "atoms_near": "Cu -0.78 2.04 -1.45; Zr 1.89 0.36 1.89; Zr 0.61 -0.04 -2.66; Cu -0.93 1.03 2.42; Zr -2.84 0.60 0.06; Cu -0.63 2.75 0.83; Zr 1.23 -2.69 0.21; Zr -1.38 -1.65 2.04; Zr 1.82 2.39 -0.66; Zr -1.91 -2.43 -0.95; Cu -2.19 0.27 -2.52; Zr 3.38 -0.36 -0.85; Cu 0.44 -2.59 -2.34"}, "host_atoms_displaced_over_1_Å_at_the_start": {"Cu": 2, "Zr": 2}, "rise_in_the_cell's_pressure_on_insertion_GPa": 1.42, "estimated_change_at_a_relaxed_volume_eV": {"solution_energy": -0.09, "barrier": -0.04}, "at_the_top": {"neighbours": {"Cu": {"count": 6, "shortest_Å": 2.47, "mean_Å": 2.91}, "Zr": {"count": 7, "shortest_Å": 2.45, "mean_Å": 3.15}}, "charge_e": 0.7, "volume_Å³": 14.4, "moment_μB": 0.5, "cell's_moment_μB": 2.3, "moment's_size_in_each_method_μB": {"r²SCAN": 0.5, "PBEsol": 0.0, "RPBE": 0.0}}, "moving_most_across_the_top": "the guest", "at_the_end": {"neighbours": {"Cu": {"count": 3, "shortest_Å": 2.51, "mean_Å": 2.64}, "Zr": {"count": 8, "shortest_Å": 2.65, "mean_Å": 3.03}}, "charge_e": 0.32, "volume_Å³": 15.5, "moment_μB": 0.5, "cell's_moment_μB": 4.0, "moment's_size_in_each_method_μB": {"r²SCAN": 0.4, "PBEsol": 0.0, "RPBE": 0.0}}, "jump_Å": 3.08, "neighbours_left_behind": 7, "other_atoms_that_moved_over_1_Å": ["Cu 2.9", "Cu 1.6", "Cu 1.5", "Zr 1.4", "Cu 1.1"], "band": [[0.0, 0.0], [0.0, 0.12], [0.1, 0.17], [0.2, 0.19], [0.6, 0.34], [1.3, 0.7], [1.8], [2.6, 0.48], [3.0, 0.13], [3.0, 0.01], [3.1, -0.14]], "other_bands'_tops_eV": ["1.16 (unfinished)", "1.28 (unfinished)", "1.29 (unfinished)", "1.34 (unfinished)", "1.52 (unfinished)"], "moved_with_spin": false, "rise_in_the_cell's_pressure_from_start_to_top_GPa": 0.27}}], "run_times": ["a search for paths on the learned potential PET-MAD-S 1.6 (101 atoms): 2,238 s on 16 vCPUs (Intel Xeon).", "r²SCAN relaxations and elastic bands in our DFT code, for a guest in a void, 15 runs (101 atoms): 67 to 170 s each on one H100.", "searches for saddles and their ends with a learned potential, and not DFT, 7 runs (101 atoms): 35 to 158 s each on one shared H100.", "a search for paths on the learned potential PET-MAD-S 1.6, 2 runs (101 atoms): 1,455 to 2,217 s each on 4 vCPUs (AMD EPYC).", "searches for lower electronic states, and single points in r²SCAN, PBEsol and RPBE, in our DFT code, 7 runs (100 to 101 atoms): 48 to 362 s each on one H100.", "r²SCAN relaxation of an element's crystal in our DFT code (2 atoms): 12 s on 8 vCPUs (AMD EPYC).", "PBEsol relaxation of an element's crystal in our DFT code (2 atoms): 8 s on 8 vCPUs (AMD EPYC).", "RPBE relaxation of an element's crystal in our DFT code (2 atoms): 8 s on 8 vCPUs (AMD EPYC).", "searches for lower electronic states, and single points in r²SCAN, PBEsol and RPBE, in our DFT code, 2 runs (100 atoms): 63 to 140 s each on one H200."]}